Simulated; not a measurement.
{"formula": "Ru3AlGe2", "space_group": "P4/mmm", "property": "orbital make-up of the electronic states", "method": {"name": "r²SCAN, with Löwdin's projections of the states", "program": "our DFT code", "known_error": "In our tests on 61 crystals, our DFT code and VASP agreed within 0.05 eV on a centre and 1 point on a share nine times in ten, but another choice of orbitals often changes a share by 10 to 60% of itself, and typically moves a centre by 0.1 eV, or by 0.3 for an early metal's d and 0.7 for a metal's p."}, "notes": ["Our DFT code projects the states on free atoms' orbitals, made orthogonal by Löwdin's method, and our own script averages over energy, so counts and shares are approximate.", "A shell's centre is the mean energy of the middle 80% of its filled states, over all its element's atoms, and its marks are the means around their 10% and 90% points. Its count includes its share of the bonds, so a formally empty shell has one too.", "Energies are from the Fermi level, and states are counted down to −12 eV, or −17 for Al 3p, Ge 4s and Ge 4p. A shell may have gaps between its marks, so its centre is a mean and needn't be a level. Weight in a distant band can pull a mark far out, and the centre too.", "Densities of states are of both spins, and are converged to about 5%, except beside narrow peaks and in dips. Those at the Fermi level are averaged over about 0.1 eV, so beside a steep edge they take in its tail.", "The rest of the states lies in shells that aren't named, such as most elements' outer s, or in no orbital, as between the atoms. Most metals' empty p shells aren't projected on, so their neighbours' counts and shares take in part of that weight."], "structure": {"cell": {"a": 2.998, "c": 8.975}, "sites": [["Ru", "1a", 0, 0, 0], ["Ru", "2g", 0, 0, 0.3294], ["Al", "1d", 0.5, 0.5, 0.5], ["Ge", "2h", 0.5, 0.5, 0.1722]], "relaxed_in": "r²SCAN", "starting_structure": "a calculated one from the Alexandria database"}, "values": {"filled_shells": {"Ru 4d": {"electrons_per_atom": 7.6, "centre_eV": -2.47, "lower_mark_eV": -5.6, "upper_mark_eV": -0.7}, "Al 3p": {"electrons_per_atom": 2.0, "centre_eV": -4.06, "lower_mark_eV": -8.1, "upper_mark_eV": -1.2}, "Ge 4s": {"electrons_per_atom": 1.2, "centre_eV": -9.8, "lower_mark_eV": -11.7, "upper_mark_eV": -4.6}, "Ge 4p": {"electrons_per_atom": 2.5, "centre_eV": -4.65, "lower_mark_eV": -8.3, "upper_mark_eV": -1.6}}, "states_at_the_fermi_level_per_eV_per_atom": 0.26, "mean_states_per_eV_per_atom_in_ranges_from_the_fermi_level": {"−1.5 to 0 eV": 0.97, "−0.3 to 0 eV": 0.48, "0 to 0.3 eV": 0.21, "0 to 1.5 eV": 0.23}, "shares_at_the_fermi_level_percent": {"Ru 4d": 68, "Ge 4p": 12, "Al 3p": 7, "Ge 4s": 5, "the rest": 8}, "states_at_the_fermi_level_per_eV_per_atom_of_its_element": {"Ru 4d": 0.35, "Al 3p": 0.1, "Ge 4s": 0.038, "Ge 4p": 0.09}}, "ground_state": {"method": "r²SCAN", "program": "our DFT code", "energy_above_hull_meV_per_atom": 11, "magnetic_order": "none"}, "notes_on_the_results": {"notes": ["Within 1.5 eV of the Fermi level the density of states, per eV and atom and averaged over about 0.1 eV, is highest (1.38) at −1.10 eV. It stays above half of that from −2.68 to −0.28 eV, which reaches beyond those 1.5 eV. Within 1.5 eV of the Fermi level it is lowest (0.12) at +0.85 eV."]}, "run_times": {"this_property": ["Our DFT code, r²SCAN single point with density of states (6 atoms, 576 k-points, 3,872-point k-mesh for the density of states): 37 s on 4 vCPUs (AMD EPYC)."]}}